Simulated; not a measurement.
{"formula": "Ag3Zn3Al2", "space_group": "C2/m", "property": "plasma frequency and Fermi velocity", "method": {"name": "r²SCAN", "program": "The DFT code and BoltzTraP2 26.3.1", "known_error": "In our tests on 28 metals, its plasma frequencies missed the measured ones by 13% in the median and were mostly too high, most of all in the magnets Fe and FeSn, at 1.7 and 2.6 times the measured."}, "notes": ["BoltzTraP2 interpolated the bands from 3365 irreducible k-points. The sums over the Fermi surface are at 300 K, without spin–orbit coupling. The plasma frequency is Drude's, unscreened. All electrons are taken to have one mean free path λ, which isn't calculated. Correlations that make electrons heavier are left out."], "structure": {"cell": {"a": 12.157, "b": 4.551, "c": 5.014, "beta": 113.15}, "sites": [["Ag", "2a", 0, 0, 0], ["Ag", "4i", 0.1329, 0, 0.5958], ["Zn", "2d", 0, 0.5, 0.5], ["Zn", "4i", 0.3779, 0, 0.8201], ["Al", "4i", 0.2475, 0, 0.1815]], "relaxed_in": "r²SCAN", "starting_structure": "a calculated one from the Alexandria database"}, "values": {"plasma_frequency_eV": 6.25, "rms_fermi_velocity_1e5_m_per_s": 10.3, "resistivity_times_mean_free_path_1e-16_ohm_m2": 13.9, "lowest_plasma_frequency_eV": 5.42, "highest_plasma_frequency_eV": 7.07, "resistivity_times_mean_free_path_along_best_axis_1e-16_ohm_m2": 10.9, "resistivity_times_mean_free_path_along_worst_axis_1e-16_ohm_m2": 17.9}, "ground_state": {"method": "r²SCAN", "program": "dft", "energy_above_hull_meV_per_atom": 58, "magnetic_order": "none"}, "notes_on_the_results": {"notes": ["The plasma frequency is 7.07 eV along b, 6.14 at 24° from [10−1] and 5.42 at 24° from [101], with a root mean square of 6.25. On their own k-mesh, these sums have 0.22 states per eV and atom at the Fermi level.", "The resistivity times λ is 10.9 × 10⁻¹⁶ Ω m² along b, 14.5 at 23° from c and 17.9 at 22° from [101], with a harmonic mean of 13.9."]}, "run_times": {"this_property": ["r²SCAN single point with band energies, 9 runs (8 atoms, 384 k-points): from 8 s (bands at 172 k-points) to 20 s (bands at 1,145 k-points) on 16 vCPUs (AMD EPYC), summing to 2.3 min.", "BoltzTraP2, band interpolation and Boltzmann transport, 3 runs (8 atoms, 6 bands): from 10 s (172 irreducible k-points) to 15 s (440 irreducible k-points) on 4 vCPUs (AMD EPYC), summing to 39 s.", "BoltzTraP2, band interpolation and Boltzmann transport (8 atoms, 6 bands, 3,365 irreducible k-points): 49 s on 32 vCPUs (AMD EPYC).", "Together these used 66 vCPU-minutes."]}}